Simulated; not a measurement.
{"material": "amorphous B₂Hf₂O₇ on SiGe₃", "family": "amorphous insulators on silicon, germanium and other cubic channels", "design": {"channel": "SiGe3", "host": "Hf", "guest": "B", "share": 0.5, "nitrogen": 0}, "what": "one periodic stack of amorphous B₂Hf₂O₇ and SiGe₃(001), with two interfaces", "formula": "Hf24B24Ge64O100Si24", "method": "A stack is periodic, with two abrupt interfaces on SiGe₃(001), and has no native oxide, interlayer, hydrogen or fixed charge. The insulator has just enough extra anions to take the electrons of the faces' cut bonds. The channel is an unstrained, ordered cell of eight atoms, and not a random alloy. The insulator was melted and quenched between the faces by the learned potential PET-MAD, with every mass set to 25 u, under restraints that keep the channel whole, its back bonds free of anions, the anions apart and the film unpolarised. Then r²SCAN relaxed it for up to about eight steps at one k-point, with the channel's inner planes held, and lined up the two sides by the potentials at their atoms. The insulator's edges are medians over 6 cells of the glass alone, which PET-MAD quenched and r²SCAN relaxed. They are from PBE0 with 1/ε∞ of exact exchange, in one snapshot of PET-MAD's zero-point and 300 K vibrations. The channel's edges are HSE06's at r²SCAN's lattice, with the valence edge raised as spin–orbit coupling raises r²SCAN's. The code is our DFT code, but for the channel's lattice and spin–orbit shift and the glass's ε∞, which are VASP's.", "check_against_measurements": {"summary": "This method failed its check, against internal photoemission from one group on 12 channels and photoemission from seven groups on silicon. Between channels, a change in the insulator's conduction edge over the channel's valence edge was 0.68 eV off (root mean square), where 0.5 was allowed and predicting no change gives 0.70. A change of insulator was 0.69 eV off for electrons, against 0.64, and 0.87 for holes, against 0.92. Without silica, both were about twice as far off as predicting no change. Against internal photoemission, the conduction edges of insulators other than silica lay 0.5 eV too low on silicon, on average, and 0.5 eV too high on germanium. Barriers for holes were 0.7 eV too high on average, and Al₂O₃'s and HfO₂'s on silicon 0.9 to 2.3 eV too high. Nine of the alloy channels weren't compared, SiGe among them. The channel's gap, which the barrier for electrons subtracts, is unchecked, as are the density, the permittivity and the bonds.", "properties": {}}, "caveats": ["The potential feels no long-range field, and it sets where the ions near the interface end up, and so the interface's dipole. Melting eight pairs again in r²SCAN moved their mean barriers by up to 0.7 eV, and the standard errors leave that out.", "A stack has a gap if r²SCAN gives it over 0.3 eV at its one k-point. The others are averaged in, and the mean is unsound if they are the majority.", "By our own rule, a cell is partly crystallised if its cations' strongest Bragg peak is over half a perfect crystal's. Glassy ones have 0.15 to 0.4 of it, and some lie between.", "The hybrid's gaps of these glasses can miss those of real films by about 2 eV either way. Silica's is 9.9 eV against a measured 8.9 (Afanas'ev and Stesmans, 2000)."], "this_stack": {"electron_barrier_ev": 2.901, "hole_barrier_ev": 3.607, "r2scan_gap_at_one_k_point_ev": 1.163}, "mean_of_all_stacks": {"electron_barrier_ev": 2.792, "hole_barrier_ev": 3.714, "percent_with_a_gap": 90.0}, "partly_crystallised": false, "strongest_bragg_peak_of_the_cations": 0.19, "mean_atom_of_the_channel_faces": {"bonds_to_insulator_anions": 2.0, "bonds_to_insulator_cations": 0.0, "bonds_along_the_face": 0.0, "share_with_under_four_bonds": 0.0}, "largest_force_left_ev_angstrom": 0.084, "quench_ps": 13.8, "structure_from_learned_potential": {"lattice_angstrom": [[11.229, 0.0, 0.0], [0.0, 11.229, 0.0], [0.0, 0.0, 31.829]], "sites_fractional": [["Ge", 0.9687, 0.9614, 0.4446], ["Ge", 0.2478, 0.2829, 0.4476], ["Ge", 0.9824, 0.4748, 0.4321], ["Ge", 0.2867, 0.7726, 0.4411], ["Ge", 0.488, 0.9929, 0.4372], ["Ge", 0.7716, 0.2738, 0.4326], ["Ge", 0.5644, 0.5521, 0.4503], ["Ge", 0.7599, 0.7601, 0.4275], ["Ge", 0.3621, 0.1359, 0.4005], ["Ge", 0.3921, 0.6212, 0.4], ["Ge", 0.8841, 0.1203, 0.3968], ["Ge", 0.8789, 0.6207, 0.3897], ["Si", 0.1374, 0.3825, 0.3926], ["Si", 0.1282, 0.8749, 0.4008], ["Si", 0.6267, 0.3916, 0.396], ["Si", 0.6267, 0.8882, 0.3915], ["Si", 0.2468, 0.0022, 0.3558], ["Si", 0.258, 0.508, 0.353], ["Si", 0.7546, 0.0064, 0.3518], ["Si", 0.7484, 0.4993, 0.3502], ["Ge", 0.0093, 0.251, 0.3532], ["Ge", 0.0094, 0.7541, 0.353], ["Ge", 0.4996, 0.2553, 0.3557], ["Ge", 0.5032, 0.7532, 0.3526], ["Ge", 0.1264, 0.1236, 0.3087], ["Ge", 0.3736, 0.3764, 0.3087], ["Ge", 0.1264, 0.6236, 0.3087], ["Ge", 0.3736, 0.8764, 0.3087], ["Ge", 0.6264, 0.1236, 0.3087], ["Ge", 0.8736, 0.3764, 0.3087], ["Ge", 0.6264, 0.6236, 0.3087], ["Ge", 0.8736, 0.8764, 0.3087], ["Ge", 0.0014, 0.9986, 0.2636], ["Ge", 0.2486, 0.2514, 0.2636], ["Ge", 0.0014, 0.4986, 0.2636], ["Ge", 0.2486, 0.7514, 0.2636], ["Ge", 0.5014, 0.9986, 0.2636], ["Ge", 0.7486, 0.2514, 0.2636], ["Ge", 0.5014, 0.4986, 0.2636], ["Ge", 0.7486, 0.7514, 0.2636], ["Ge", 0.3736, 0.1236, 0.2195], ["Ge", 0.3736, 0.6236, 0.2195], ["Ge", 0.8736, 0.1236, 0.2195], ["Ge", 0.8736, 0.6236, 0.2195], ["Si", 0.1264, 0.3764, 0.2195], ["Si", 0.1264, 0.8764, 0.2195], ["Si", 0.6264, 0.3764, 0.2195], ["Si", 0.6264, 0.8764, 0.2195], ["Si", 0.2486, 0.9986, 0.1764], ["Si", 0.2486, 0.4986, 0.1764], ["Si", 0.7486, 0.9986, 0.1764], ["Si", 0.7486, 0.4986, 0.1764], ["Ge", 0.0014, 0.2514, 0.1764], ["Ge", 0.0014, 0.7514, 0.1764], ["Ge", 0.5014, 0.2514, 0.1764], ["Ge", 0.5014, 0.7514, 0.1764], ["Ge", 0.1264, 0.1236, 0.1323], ["Ge", 0.3736, 0.3764, 0.1323], ["Ge", 0.1264, 0.6236, 0.1323], ["Ge", 0.3736, 0.8764, 0.1323], ["Ge", 0.6264, 0.1236, 0.1323], ["Ge", 0.8736, 0.3764, 0.1323], ["Ge", 0.6264, 0.6236, 0.1323], ["Ge", 0.8736, 0.8764, 0.1323], ["Ge", 0.9998, 0.003, 0.0865], ["Ge", 0.2507, 0.2451, 0.0863], ["Ge", 0.0092, 0.4893, 0.0849], ["Ge", 0.2536, 0.7468, 0.0855], ["Ge", 0.5037, 0.9965, 0.0862], ["Ge", 0.7535, 0.2477, 0.0837], ["Ge", 0.5015, 0.4976, 0.0862], ["Ge", 0.7556, 0.7447, 0.0899], ["Ge", 0.3672, 0.1108, 0.0418], ["Ge", 0.3714, 0.6134, 0.0386], ["Ge", 0.8767, 0.1185, 0.0359], ["Ge", 0.8733, 0.6137, 0.0456], ["Si", 0.1356, 0.3645, 0.0382], ["Si", 0.1298, 0.8795, 0.046], ["Si", 0.6273, 0.3755, 0.0419], ["Si", 0.6427, 0.8745, 0.0471], ["Si", 0.2262, 0.0033, 0.9958], ["Si", 0.2821, 0.4546, 0.994], ["Si", 0.7821, 0.9558, 0.9974], ["Si", 0.728, 0.5232, 0.0011], ["Ge", 0.0298, 0.2221, 0.9893], ["Ge", 0.9904, 0.7603, 0.0087], ["Ge", 0.4883, 0.251, 0.0022], ["Ge", 0.5316, 0.7353, 0.006], ["O", 0.6252, 0.4522, 0.4905], ["Hf", 0.3383, 0.0303, 0.6708], ["B", 0.7066, 0.6965, 0.7981], ["O", 0.4194, 0.6599, 0.84], ["B", 0.3672, 0.6602, 0.5142], ["O", 0.2197, 0.1909, 0.6828], ["O", 0.4454, 0.2855, 0.8813], ["O", 0.6933, 0.0873, 0.5676], ["Hf", 0.6247, 0.0807, 0.6998], ["O", 0.5438, 0.2559, 0.5073], ["O", 0.1455, 0.6358, 0.9012], ["O", 0.4784, 0.4341, 0.682], ["O", 0.5282, 0.5313, 0.6211], ["O", 0.6364, 0.6272, 0.9874], ["B", 0.4251, 0.9513, 0.7406], ["O", 0.0566, 0.5955, 0.546], ["O", 0.2713, 0.9332, 0.9542], ["O", 0.7668, 0.9694, 0.7186], ["Hf", 0.5339, 0.7988, 0.6479], ["O", 0.8516, 0.7299, 0.6157], ["O", 0.0167, 0.9986, 0.4955], ["O", 0.88, 0.8953, 0.8628], ["Hf", 0.2083, 0.7264, 0.6672], ["O", 0.0043, 0.8386, 0.7896], ["O", 0.7047, 0.1621, 0.6471], ["O", 0.1986, 0.0665, 0.6258], ["O", 0.1373, 0.1052, 0.9762], ["O", 0.9034, 0.7923, 0.7292], ["B", 0.9637, 0.8403, 0.8859], ["O", 0.4916, 0.9217, 0.7064], ["B", 0.795, 0.659, 0.592], ["O", 0.6486, 0.0431, 0.7729], ["O", 0.0465, 0.5455, 0.4758], ["O", 0.7337, 0.5587, 0.8932], ["O", 0.4335, 0.1585, 0.5758], ["O", 0.2154, 0.5025, 0.9528], ["O", 0.6347, 0.0722, 0.8739], ["Hf", 0.1803, 0.7016, 0.5672], ["Hf", 0.0712, 0.8848, 0.7282], ["Hf", 0.5543, 0.0761, 0.6081], ["O", 0.0296, 0.0389, 0.6992], ["O", 0.03, 0.8183, 0.6648], ["B", 0.5707, 0.4667, 0.657], ["O", 0.2299, 0.5434, 0.6956], ["Hf", 0.72, 0.133, 0.8264], ["B", 0.4362, 0.3829, 0.8552], ["O", 0.0884, 0.2449, 0.6248], ["Hf", 0.0626, 0.941, 0.6176], ["O", 0.9808, 0.0566, 0.567], ["O", 0.3533, 0.6418, 0.5565], ["O", 0.8599, 0.8508, 0.4573], ["O", 0.8764, 0.3752, 0.4537], ["O", 0.6927, 0.2249, 0.7247], ["B", 0.182, 0.584, 0.7335], ["O", 0.848, 0.4069, 0.7431], ["Hf", 0.2876, 0.0568, 0.7987], ["Hf", 0.1952, 0.3753, 0.8039], ["O", 0.5634, 0.7538, 0.5886], ["O", 0.3268, 0.5311, 0.8906], ["O", 0.5146, 0.4777, 0.8637], ["O", 0.5137, 0.8222, 0.9578], ["O", 0.548, 0.0582, 0.4834], ["O", 0.8833, 0.2878, 0.6253], ["Hf", 0.9599, 0.2973, 0.8777], ["B", 0.436, 0.5857, 0.8764], ["O", 0.0726, 0.6918, 0.9678], ["O", 0.627, 0.7875, 0.8006], ["Hf", 0.0904, 0.1804, 0.732], ["B", 0.9057, 0.781, 0.7728], ["O", 0.1886, 0.2314, 0.5426], ["O", 0.8509, 0.0264, 0.7865], ["O", 0.415, 0.1393, 0.8285], ["O", 0.4872, 0.6526, 0.9119], ["Hf", 0.2346, 0.9853, 0.8942], ["O", 0.7404, 0.5904, 0.5671], ["O", 0.6872, 0.4431, 0.6619], ["O", 0.6534, 0.9448, 0.648], ["O", 0.7162, 0.9844, 0.9542], ["O", 0.5461, 0.1617, 0.9621], ["O", 0.3942, 0.8925, 0.7756], ["O", 0.1092, 0.2495, 0.474], ["Hf", 0.7889, 0.3275, 0.691], ["Hf", 0.9966, 0.9972, 0.8293], ["Hf", 0.8295, 0.1186, 0.6019], ["O", 0.0543, 0.3893, 0.5285], ["Hf", 0.351, 0.2947, 0.5529], ["O", 0.4299, 0.9457, 0.6246], ["O", 0.6725, 0.6649, 0.4595], ["B", 0.5073, 0.7674, 0.9187], ["O", 0.2039, 0.8279, 0.6121], ["O", 0.1686, 0.515, 0.7673], ["O", 0.0601, 0.8695, 0.5556], ["Hf", 0.471, 0.8144, 0.828], ["O", 0.2681, 0.7095, 0.495], ["O", 0.9821, 0.2828, 0.6889], ["O", 0.1943, 0.6047, 0.6189], ["O", 0.5214, 0.8566, 0.8884], ["O", 0.3901, 0.0889, 0.9005], ["B", 0.0164, 0.9735, 0.537], ["O", 0.9599, 0.7351, 0.9063], ["O", 0.4835, 0.1384, 0.665], ["O", 0.7189, 0.1828, 0.4744], ["O", 0.2281, 0.222, 0.7724], ["O", 0.0743, 0.9021, 0.8833], ["Hf", 0.5645, 0.0202, 0.9261], ["O", 0.3155, 0.3853, 0.6043], ["B", 0.5596, 0.3757, 0.5141], ["O", 0.4771, 0.631, 0.4995], ["O", 0.3853, 0.6954, 0.6602], ["O", 0.6586, 0.29, 0.8227], ["B", 0.7592, 0.003, 0.7599], ["O", 0.4987, 0.4196, 0.5477], ["Hf", 0.7023, 0.4556, 0.841], ["O", 0.8271, 0.721, 0.7953], ["O", 0.3854, 0.3606, 0.9812], ["O", 0.0016, 0.2614, 0.9366], ["B", 0.9096, 0.3724, 0.7778], ["O", 0.8841, 0.9732, 0.6323], ["O", 0.3597, 0.3876, 0.8227], ["B", 0.0501, 0.5067, 0.517], ["O", 0.1049, 0.369, 0.8559], ["O", 0.3705, 0.0621, 0.7375], ["B", 0.1692, 0.1743, 0.644], ["O", 0.6778, 0.7316, 0.6758], ["O", 0.8893, 0.8649, 0.9855], ["B", 0.9887, 0.2775, 0.646], ["B", 0.115, 0.288, 0.5159], ["O", 0.3117, 0.9144, 0.8459], ["O", 0.6756, 0.5803, 0.8], ["O", 0.3312, 0.3525, 0.4869], ["B", 0.7761, 0.472, 0.9176], ["O", 0.1573, 0.091, 0.8486], ["O", 0.3887, 0.8841, 0.4579], ["Hf", 0.348, 0.5049, 0.6466], ["Hf", 0.5569, 0.5985, 0.5627], ["B", 0.0592, 0.6871, 0.9256], ["O", 0.8763, 0.3986, 0.8185], ["O", 0.1153, 0.0232, 0.7719], ["B", 0.2328, 0.5577, 0.9145], ["O", 0.8028, 0.3679, 0.8951], ["O", 0.0124, 0.3, 0.7731], ["O", 0.7944, 0.4693, 0.9602], ["O", 0.1482, 0.7037, 0.7301], ["Hf", 0.8133, 0.8387, 0.6721], ["B", 0.4182, 0.1729, 0.8696], ["O", 0.2372, 0.8958, 0.6961], ["O", 0.8997, 0.1483, 0.8497], ["B", 0.6062, 0.1641, 0.4888]]}, "structure_after_r2scan": {"lattice_angstrom": [[11.229, 0.0, 0.0], [0.0, 11.229, 0.0], [0.0, 0.0, 31.829]], "sites_fractional": [["Ge", 0.96, 0.9554, 0.4431], ["Ge", 0.2361, 0.2803, 0.448], ["Ge", 0.9758, 0.4715, 0.4331], ["Ge", 0.2789, 0.7769, 0.4441], ["Ge", 0.4822, 0.9921, 0.4384], ["Ge", 0.7668, 0.2699, 0.4337], ["Ge", 0.5639, 0.5388, 0.4414], ["Ge", 0.7523, 0.7559, 0.4281], ["Ge", 0.3575, 0.1341, 0.4018], ["Ge", 0.3838, 0.6233, 0.4031], ["Ge", 0.8773, 0.1166, 0.3976], ["Ge", 0.8764, 0.6204, 0.3909], ["Si", 0.1312, 0.382, 0.3934], ["Si", 0.1242, 0.8736, 0.4012], ["Si", 0.631, 0.3851, 0.3927], ["Si", 0.622, 0.8872, 0.3931], ["Si", 0.2451, 0.0012, 0.3555], ["Si", 0.2556, 0.5061, 0.3535], ["Si", 0.7502, 0.0034, 0.3517], ["Si", 0.751, 0.4999, 0.3491], ["Ge", 0.0053, 0.2477, 0.3534], ["Ge", 0.0077, 0.752, 0.3528], ["Ge", 0.4957, 0.2521, 0.3551], ["Ge", 0.4998, 0.7512, 0.3536], ["Ge", 0.1264, 0.1236, 0.3087], ["Ge", 0.3736, 0.3764, 0.3087], ["Ge", 0.1264, 0.6236, 0.3087], ["Ge", 0.3736, 0.8764, 0.3087], ["Ge", 0.6264, 0.1236, 0.3087], ["Ge", 0.8736, 0.3764, 0.3087], ["Ge", 0.6264, 0.6236, 0.3087], ["Ge", 0.8736, 0.8764, 0.3087], ["Ge", 0.0014, 0.9986, 0.2636], ["Ge", 0.2486, 0.2514, 0.2636], ["Ge", 0.0014, 0.4986, 0.2636], ["Ge", 0.2486, 0.7514, 0.2636], ["Ge", 0.5014, 0.9986, 0.2636], ["Ge", 0.7486, 0.2514, 0.2636], ["Ge", 0.5014, 0.4986, 0.2636], ["Ge", 0.7486, 0.7514, 0.2636], ["Ge", 0.3736, 0.1236, 0.2195], ["Ge", 0.3736, 0.6236, 0.2195], ["Ge", 0.8736, 0.1236, 0.2195], ["Ge", 0.8736, 0.6236, 0.2195], ["Si", 0.1264, 0.3764, 0.2195], ["Si", 0.1264, 0.8764, 0.2195], ["Si", 0.6264, 0.3764, 0.2195], ["Si", 0.6264, 0.8764, 0.2195], ["Si", 0.2486, 0.9986, 0.1764], ["Si", 0.2486, 0.4986, 0.1764], ["Si", 0.7486, 0.9986, 0.1764], ["Si", 0.7486, 0.4986, 0.1764], ["Ge", 0.0014, 0.2514, 0.1764], ["Ge", 0.0014, 0.7514, 0.1764], ["Ge", 0.5014, 0.2514, 0.1764], ["Ge", 0.5014, 0.7514, 0.1764], ["Ge", 0.1264, 0.1236, 0.1323], ["Ge", 0.3736, 0.3764, 0.1323], ["Ge", 0.1264, 0.6236, 0.1323], ["Ge", 0.3736, 0.8764, 0.1323], ["Ge", 0.6264, 0.1236, 0.1323], ["Ge", 0.8736, 0.3764, 0.1323], ["Ge", 0.6264, 0.6236, 0.1323], ["Ge", 0.8736, 0.8764, 0.1323], ["Ge", 0.995, 0.0072, 0.0871], ["Ge", 0.2471, 0.2467, 0.0871], ["Ge", 0.0052, 0.4933, 0.0861], ["Ge", 0.2494, 0.7498, 0.0864], ["Ge", 0.4997, 0.0001, 0.0873], ["Ge", 0.7495, 0.251, 0.0847], ["Ge", 0.4971, 0.501, 0.0866], ["Ge", 0.7528, 0.7477, 0.0905], ["Ge", 0.3633, 0.1138, 0.0421], ["Ge", 0.3647, 0.618, 0.039], ["Ge", 0.868, 0.1222, 0.0364], ["Ge", 0.8715, 0.619, 0.0458], ["Si", 0.1276, 0.3668, 0.0404], ["Si", 0.1238, 0.8826, 0.0469], ["Si", 0.6225, 0.3783, 0.0428], ["Si", 0.636, 0.8772, 0.0486], ["Si", 0.2179, 0.0083, 0.998], ["Si", 0.2709, 0.4597, 0.9975], ["Si", 0.7688, 0.9617, 0.999], ["Si", 0.7225, 0.5287, 0.0041], ["Ge", 0.0207, 0.2272, 0.9916], ["Ge", 0.9819, 0.7705, 0.0087], ["Ge", 0.4794, 0.2589, 0.0035], ["Ge", 0.5251, 0.7385, 0.0086], ["O", 0.5925, 0.4529, 0.4877], ["Hf", 0.3056, 0.03, 0.6709], ["B", 0.6755, 0.7066, 0.8018], ["O", 0.3889, 0.6651, 0.8458], ["B", 0.3459, 0.6754, 0.5196], ["O", 0.1806, 0.1883, 0.6818], ["O", 0.4233, 0.2908, 0.8831], ["O", 0.6672, 0.0703, 0.5668], ["Hf", 0.5992, 0.0899, 0.6967], ["O", 0.5285, 0.2576, 0.5114], ["O", 0.1191, 0.6234, 0.9023], ["O", 0.4392, 0.4392, 0.6844], ["O", 0.4936, 0.5378, 0.6239], ["O", 0.6298, 0.6309, 0.9901], ["B", 0.3923, 0.9554, 0.7418], ["O", 0.0242, 0.5882, 0.5483], ["O", 0.2603, 0.9393, 0.9558], ["O", 0.7312, 0.9738, 0.7214], ["Hf", 0.5035, 0.7976, 0.6527], ["O", 0.8228, 0.7577, 0.6122], ["O", 0.0018, 0.0046, 0.4937], ["O", 0.8561, 0.9002, 0.8658], ["Hf", 0.1725, 0.729, 0.6681], ["O", 0.9745, 0.8462, 0.7917], ["O", 0.658, 0.1604, 0.6398], ["O", 0.157, 0.0559, 0.627], ["O", 0.1284, 0.1106, 0.9792], ["O", 0.8719, 0.8002, 0.7316], ["B", 0.941, 0.8437, 0.8879], ["O", 0.4587, 0.9224, 0.7084], ["B", 0.7679, 0.683, 0.59], ["O", 0.6191, 0.0623, 0.7743], ["O", 0.038, 0.5386, 0.4781], ["O", 0.713, 0.5625, 0.898], ["O", 0.4051, 0.1584, 0.5778], ["O", 0.1927, 0.5057, 0.9582], ["O", 0.6098, 0.0746, 0.8761], ["Hf", 0.147, 0.6993, 0.5667], ["Hf", 0.0392, 0.8942, 0.7302], ["Hf", 0.5253, 0.0664, 0.6064], ["O", 0.9863, 0.0519, 0.7073], ["O", 0.9918, 0.8309, 0.6664], ["B", 0.5329, 0.4748, 0.6606], ["O", 0.1943, 0.5461, 0.6965], ["Hf", 0.6944, 0.1386, 0.829], ["B", 0.4135, 0.3892, 0.8578], ["O", 0.032, 0.222, 0.6267], ["Hf", 0.02, 0.9362, 0.6137], ["O", 0.9423, 0.0476, 0.5643], ["O", 0.3204, 0.6411, 0.5607], ["O", 0.8528, 0.8455, 0.4588], ["O", 0.8656, 0.3765, 0.4552], ["O", 0.6925, 0.2266, 0.719], ["B", 0.1483, 0.5882, 0.7343], ["O", 0.8245, 0.4286, 0.75], ["Hf", 0.2606, 0.0628, 0.8001], ["Hf", 0.172, 0.383, 0.806], ["O", 0.5356, 0.7592, 0.5933], ["O", 0.3088, 0.53, 0.8974], ["O", 0.4923, 0.4836, 0.8669], ["O", 0.5019, 0.8264, 0.9607], ["O", 0.5359, 0.0634, 0.4845], ["O", 0.8402, 0.2979, 0.6334], ["Hf", 0.9402, 0.3006, 0.8802], ["B", 0.413, 0.5894, 0.8813], ["O", 0.0639, 0.7111, 0.9662], ["O", 0.5934, 0.7953, 0.8044], ["Hf", 0.061, 0.1915, 0.7346], ["B", 0.8746, 0.7901, 0.7751], ["O", 0.1694, 0.2294, 0.5436], ["O", 0.8195, 0.0322, 0.7891], ["O", 0.3874, 0.1445, 0.8307], ["O", 0.4673, 0.6562, 0.9163], ["Hf", 0.2093, 0.9948, 0.8969], ["O", 0.7139, 0.6065, 0.5675], ["O", 0.6497, 0.4584, 0.6685], ["O", 0.6224, 0.9459, 0.6517], ["O", 0.6965, 0.9918, 0.957], ["O", 0.5299, 0.1702, 0.9619], ["O", 0.3655, 0.9009, 0.7784], ["O", 0.095, 0.2528, 0.4741], ["Hf", 0.7701, 0.36, 0.6963], ["Hf", 0.9702, 0.0036, 0.8319], ["Hf", 0.7967, 0.1266, 0.6004], ["O", 0.0298, 0.382, 0.5308], ["Hf", 0.3305, 0.2967, 0.5536], ["O", 0.3976, 0.9403, 0.6267], ["O", 0.6613, 0.6557, 0.4576], ["B", 0.4862, 0.7718, 0.9218], ["O", 0.1625, 0.8255, 0.612], ["O", 0.1407, 0.5219, 0.7693], ["O", 0.0274, 0.8637, 0.5519], ["Hf", 0.4365, 0.8191, 0.8314], ["O", 0.2471, 0.7229, 0.4989], ["O", 0.9621, 0.3059, 0.6922], ["O", 0.1593, 0.6058, 0.6203], ["O", 0.4911, 0.8605, 0.8912], ["O", 0.3672, 0.0952, 0.9028], ["B", 0.9873, 0.97, 0.5339], ["O", 0.9396, 0.7346, 0.9059], ["O", 0.45, 0.1351, 0.6659], ["O", 0.7052, 0.1928, 0.4774], ["O", 0.201, 0.2296, 0.7744], ["O", 0.0499, 0.9085, 0.887], ["Hf", 0.5426, 0.0234, 0.9288], ["O", 0.2866, 0.3858, 0.6046], ["B", 0.5341, 0.3801, 0.5143], ["O", 0.4584, 0.6612, 0.5071], ["O", 0.3496, 0.7008, 0.6631], ["O", 0.6396, 0.2981, 0.8267], ["B", 0.727, 0.0148, 0.7618], ["O", 0.4786, 0.4261, 0.549], ["Hf", 0.6791, 0.464, 0.8454], ["O", 0.7944, 0.7345, 0.7982], ["O", 0.3749, 0.3683, 0.9836], ["O", 0.9871, 0.2624, 0.9388], ["B", 0.8873, 0.3859, 0.7834], ["O", 0.8526, 0.994, 0.6358], ["O", 0.3349, 0.3968, 0.8258], ["B", 0.0276, 0.4995, 0.5189], ["O", 0.0857, 0.3721, 0.8587], ["O", 0.3347, 0.0646, 0.7379], ["B", 0.1238, 0.162, 0.6449], ["O", 0.655, 0.7344, 0.6779], ["O", 0.8771, 0.8728, 0.9865], ["B", 0.9495, 0.2803, 0.6505], ["B", 0.0963, 0.2853, 0.5163], ["O", 0.2818, 0.9209, 0.8486], ["O", 0.6487, 0.5894, 0.8052], ["O", 0.3162, 0.3499, 0.4884], ["B", 0.7617, 0.4764, 0.9213], ["O", 0.1295, 0.0995, 0.852], ["O", 0.3828, 0.8859, 0.4606], ["Hf", 0.3126, 0.5086, 0.6464], ["Hf", 0.5289, 0.6076, 0.5644], ["B", 0.0398, 0.6891, 0.9253], ["O", 0.8567, 0.4106, 0.8242], ["O", 0.0901, 0.0282, 0.7756], ["B", 0.2096, 0.5542, 0.9186], ["O", 0.785, 0.3714, 0.8994], ["O", 0.9848, 0.3087, 0.7771], ["O", 0.7908, 0.4775, 0.9631], ["O", 0.111, 0.7065, 0.7306], ["Hf", 0.7834, 0.8497, 0.6747], ["B", 0.3944, 0.1782, 0.8717], ["O", 0.2022, 0.8989, 0.6977], ["O", 0.8742, 0.1534, 0.8525], ["B", 0.5923, 0.1696, 0.4907]]}, "definitions": "The barrier for holes is the channel's valence edge less the insulator's, and that for electrons is the insulator's conduction edge less the channel's. By our own rule, the glass's valence edge passes over one filled level for every 20 anions, which in oxides usually puts it 0.2 to 0.7 eV under the highest, and with nitrogen can put it further. Its conduction edge passes over up to as many empty levels that are spread over fewer than ten atoms.", "run_times": ["r²SCAN and HSE06 on the channel's crystal in our DFT code (8 atoms): 227 s on 16 vCPUs (AMD EPYC).", "melt, quench and vibrations of the glass with PET-MAD, 6 runs (110 atoms): 899 to 1,088 s each on 4 vCPUs (Intel Xeon).", "r²SCAN relaxation of the glass in our DFT code, 6 runs (110 atoms): 247 to 1,365 s each on 16 vCPUs (AMD EPYC, Intel Xeon).", "levels of the glass in our DFT code, once with HSE06 and twice with dielectric-dependent PBE0, 6 runs (110 atoms): 320 to 625 s each on 16 vCPUs (AMD EPYC, Intel Xeon).", "melt and quench of the insulator on the channel with PET-MAD, 10 runs (236 atoms): 1,027 to 1,796 s each on 16 vCPUs (AMD EPYC).", "r²SCAN relaxation of the stack in our DFT code, 10 runs (236 atoms): 247 to 826 s each on 16 vCPUs (AMD EPYC, Intel Xeon)."]}